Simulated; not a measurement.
{"formula": "CaAg11Zn", "space_group": "C2/m", "property": "vacancy", "of": {"defect": "Zn vacancy", "charge": 0}, "method": {"name": "r²SCAN supercell, relaxed in a fixed cell", "program": "dft", "known_error": "In 25 pure metals the vacancy's energy was 0.3 eV from the measured one on average and up to 1.1 eV off; no alloy or metallic compound was checked, and of magnetic compounds only two oxides, whose O vacancies were 0.3 and 0.9 eV too high."}, "notes": ["It is in a supercell of 52 atoms that repeats every 10.8 Å.", "In the compound the chemical potential of Zn is at most its element's, and wherever it is lower, the vacancy costs less by as much."], "caution": "Some of these results are doubtful; see the notes after them.", "values": {"formation_energy_with_its_atom_put_in_its_element_eV": 0.94, "the_same_with_no_atom_moved_eV": 1.01, "element_as": "hcp Zn (space group P6_3/mmc)", "change_of_net_moment_muB": 0.0}, "structure": {"cell": {"a": 5.402, "b": 13.406, "c": 7.116, "beta": 110.1}, "sites": [["Ca", "2a", 0, 0, 0], ["Ag", "2c", 0, 0, 0.5], ["Ag", "4e", 0.25, 0.25, 0], ["Ag", "8j", 0.0968, 0.3932, 0.2212], ["Ag", "8j", 0.1655, 0.1757, 0.3533], ["Zn", "2d", 0, 0.5, 0.5]], "relaxed_in": "r²SCAN", "starting_structure": "a calculated one from the Alexandria database"}, "ground_state": {"method": "r²SCAN", "program": "dft", "energy_above_hull_meV_per_atom": 19, "magnetic_order": "none"}, "notes_on_the_results": {"notes": ["The energy with no atom moved is rough, since it adds the gain by relaxing as found on the relaxation's coarser k-points.", "Relaxing moves the nearest atoms: 10 Ag by between 0.10 Å inwards and 0.04 Å outwards.", "The final run's finer k-points lowered the vacancy's energy by 0.09 eV, which is included. A learned potential (PET-OMat) gave DFT its first guess, and found no other low minimum by pushing the atoms around this vacancy."]}, "run_times": {"this_property": ["The learned potential PET-OMat, relaxations of a supercell with a vacancy (51 atoms, 1 defect position): 28 s on 16 vCPUs (Intel Xeon).", "r²SCAN relaxation in a fixed cell, 2 runs (18 k-points): 22 s (51 atoms, 3 steps) and 28 s (52 atoms, 4 steps) on 16 vCPUs (AMD EPYC).", "r²SCAN single point, 5 runs: from 37 s (51 atoms, 18 k-points) to 1.8 min (13 atoms, 720 k-points) on 16 vCPUs, summing to 5.4 min.", "r²SCAN single point (13 atoms, 72 k-points): 18 s on 4 vCPUs (AMD EPYC).", "Together these used 1.8 vCPU-hours.", "Its runs, timed or not, include those on the perfect crystal, but not any shared ones behind its element's energy."]}}